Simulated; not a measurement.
{"formula": "BaRuO3", "space_group": "P6_3/mmc", "property": "surface energy and work function", "of": {"face": "(1 0 -1 0)", "termination": "half a plane of Ba2Ru2, with O at 0.15 Å beneath it as cut"}, "method": {"name": "r²SCAN on a slab", "program": "dft", "known_error": "In our r²SCAN tests on four faces of Fe and Ni, work functions were 0.25 to 1.0 eV too low, and Fe's mean surface energy matched measurement; other magnets' are untested."}, "notes": ["Those differ slightly, which adds to the error of any difference between the runs, and can by itself fail a check.", "The slab was started in the crystal's magnetic order, and no other was tried at the face.", "The surface stress is rough: in our test on one face of a metal, it went from 0.8 to 1.9 N/m with the mesh and the thickness.", "The moments are sizes, for each element's outermost atoms, however deep those lie. Each is within a sphere whose radius is about 0.4 of its atom's shortest bond, so a change in that bond at the face changes the value by that alone.", "The cut leaves half of one plane on each side, and a face that ends in a whole plane can have very different values.", "The cut breaks 24.7 Ba–O (2.88 to 2.90 Å) and 7.4 Ru–O (1.99 Å) bonds per nm², for the two new faces together.", "The slab is bare and stoichiometric. A learned potential (PET-OMat) chose its cut and starting positions, from which r²SCAN relaxed it. A reconstruction may have been missed, and no other thickness was tried.", "The remaining notes are on the crystal's structure and ground state.", "The measured crystal that matches it was made under high pressure, and may be only metastable at normal pressure.", "Without a U, r²SCAN can turn an insulating oxide or halide with moments into a metal.", "r²SCAN can give a metal moments that are too large, or that the real one lacks, and can choose the wrong order."], "caution": "The crystal's structure or ground state is in some doubt; see the notes after the results.", "values": {"surface_energy_J_per_m2": 1.09, "work_function_eV": 3.29, "tensile_surface_stress_averaged_over_directions_N_per_m": -0.5, "outer_atoms_move_out_from_slab_middle_A": {"Ba": -0.11, "Ru": -0.5}, "moment_within_spheres_of_topmost_atoms_μB": {"Ru": 0.69}, "their_moment_within_spheres_in_the_crystal_μB": {"Ru": 1.15}}, "structure": {"cell": {"a": 5.744, "c": 14.124}, "sites": [["Ba", "2b", 0, 0, 0.25], ["Ba", "4f", "1/3", "2/3", 0.0906], ["Ru", "2a", 0, 0, 0], ["Ru", "4f", "1/3", "2/3", 0.6564], ["O", "6h", 0.5148, 0.0296, 0.25], ["O", "12k", 0.1645, 0.329, 0.5801]], "relaxed_in": "r²SCAN", "starting_structure": "a measured one from the Crystallography Open Database", "slab": {"atoms": 90, "thickness_A": 14.9, "surface_cell": {"a": 5.74, "b": 14.12, "gamma": 90.0}}}, "ground_state": {"method": "r²SCAN", "program": "dft", "energy_above_hull_meV_per_atom": 0, "magnetic_order": "ferromagnetic"}, "notes_on_the_results": {"notes": ["The remaining notes are on the crystal's structure and ground state.", "The Ru ions lie on a symmetry axis and, by a rough count from the net moment, may have their d level partly filled, and no run started from a Jahn–Teller distortion that alternates from ion to ion. So r²SCAN could have missed a gap that needs such a distortion, or an order of the orbitals or charges.", "The ground state leaves out spin–orbit coupling, which is strong on Ru, and can change or remove the moments, and with them the order and any gap."]}, "run_times": {"this_property": ["The learned potential PET-OMat, first guess at the structure, which DFT may not use (30 atoms): 14 s on 4 vCPUs (AMD EPYC).", "The learned potential PET-OMat, screening and relaxations of candidate slabs, 4 runs: from 1.9 min (at most 96 atoms, 1 face) to 6.3 min (at most 159 atoms, 7 faces) on 16 vCPUs (AMD EPYC), summing to 14 min.", "r²SCAN relaxation in a fixed cell, with its SCF unconverged (90 atoms, 21 k-points, spin-polarised, cell with vacuum): 2.1 h on 16 vCPUs (AMD EPYC).", "r²SCAN relaxation in a fixed cell (90 atoms, 21 k-points, spin-polarised, cell with vacuum, 7 steps): 3.9 h on 32 vCPUs (Intel Xeon).", "r²SCAN relaxation in a fixed cell (60 atoms, 28 k-points, spin-polarised, cell with vacuum, 12 steps): 39 min on 16 vCPUs (AMD EPYC).", "r²SCAN single point (90 atoms, 40 k-points, spin-polarised, cell with vacuum): 12 min on 16 vCPUs (AMD EPYC).", "r²SCAN single point, 6 runs (spin-polarised): from 45 s (30 atoms, 500 k-points) to 4.3 min (30 atoms, 560 k-points) on 16 vCPUs (AMD EPYC), summing to 16 min.", "r²SCAN single point, 2 runs (90 atoms, 40 k-points, spin-polarised, cell with vacuum): 6.3 to 9.2 min each on 32 vCPUs (AMD EPYC).", "r²SCAN relaxation in a fixed cell, 3 runs (spin-polarised, cell with vacuum, 7 steps): from 65 s (30 atoms, 49 k-points) to 11 min (90 atoms, 21 k-points) on 16 vCPUs (AMD EPYC), summing to 22 min.", "Together these used 193 vCPU-hours.", "These runs were for 5 cuts of its faces together."]}}